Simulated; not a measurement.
{"formula": "Cs3AlAs2", "space_group": "P2_1/c", "property": "surface energy and band edges", "of": {"face": "(0 0 1)", "termination": "Cs, with Cs at 0.67 Å and As at 1.11 Å beneath it as cut"}, "method": {"name": "r²SCAN+rVV10 on a slab, with HSE06 for the band edges that are marked so", "program": "dft", "known_error": "In our tests on ten faces, ionisation energies were on average 0.4 eV off in HSE06 and 0.8 in r²SCAN, and up to 1.1 and 1.7 too low (MgO), and seven faces' affinities 0.3 and 0.4 eV off on average, and up to 0.9 and 1.2; the surface energy is untested."}, "notes": ["The band edges are the crystal's own, and leave out the face's states in the gap.", "The cut parts a slightly buckled plane of atoms, and a face that ends in the whole plane can have very different values.", "The cut breaks 12.0 Cs–As (3.57 to 4.20 Å) bonds per nm², besides 4.0 Cs–Cs (3.84 to 3.99 Å) contacts, for the two new faces together.", "The slab is bare and stoichiometric. A learned potential (PET-OMat) chose its cut and starting positions, from which r²SCAN+rVV10 relaxed it, with its middle held. A reconstruction may have been missed.", "The remaining notes are on the crystal's structure and ground state.", "The gap in r²SCAN+rVV10 is typically 20 to 30% too narrow, by our tests."], "caution": "Some of these results are doubtful; see the notes after them.", "structure": {"cell": {"a": 11.341, "b": 8.787, "c": 19.31, "beta": 99.02}, "sites": [["Cs", "4e", 0.0818, 0.0478, 0.2465], ["Cs", "4e", 0.1535, 0.5163, 0.9689], ["Cs", "4e", 0.2647, 0.0794, 0.9231], ["Cs", "4e", 0.2924, 0.1226, 0.6621], ["Cs", "4e", 0.3581, 0.7364, 0.2889], ["Cs", "4e", 0.3774, 0.565, 0.6138], ["Al", "4e", 0.0451, 0.6145, 0.5539], ["Al", "4e", 0.4641, 0.0535, 0.4269], ["As", "4e", 0.0498, 0.1611, 0.0661], ["As", "4e", 0.1072, 0.7046, 0.14], ["As", "4e", 0.4016, 0.1399, 0.3118], ["As", "4e", 0.491, 0.71, 0.9681]], "relaxed_in": "r²SCAN+rVV10", "starting_structure": "a measured one from the Crystallography Open Database", "slab": {"atoms": 96, "thickness_A": 38.1, "surface_cell": {"a": 8.79, "b": 11.34, "gamma": 90.0}}}, "values": {"surface_energy_J_per_m2": 0.32, "ionisation_energy_eV": 2.06, "electron_affinity_eV": 0.87, "ionisation_energy_hse06_eV": 2.28, "electron_affinity_hse06_eV": 0.73, "gap_at_face_eV": 1.02, "empty_surface_states_below_conduction_bottom_eV": 0.17, "tensile_surface_stress_averaged_over_directions_N_per_m": 0.2, "outer_atoms_move_out_from_slab_middle_A": {"Cs": -0.02}}, "ground_state": {"method": "r²SCAN+rVV10", "program": "dft", "energy_above_hull_meV_per_atom": 3, "magnetic_order": "none"}, "notes_on_the_results": {"notes": ["Relaxing moves Cs atoms by up to 2.8 Å, so the values are of a face that has rearranged, and may no longer end as it was cut.", "The lowest of the face's empty states lies only 1.04 eV under the vacuum level, and so may reach well outside the face.", "The remaining notes are on the crystal's structure and ground state.", "Learned potentials relaxed some other structures of this formula and put them higher, and DFT didn't calculate them, so one may still be lower."]}, "run_times": {"this_property": ["The learned potential PET-OMat, first guess at the structure, which DFT may not use (48 atoms): 11 s on 4 vCPUs (AMD EPYC).", "The learned potential PET-OMat, screening and relaxations of candidate slabs, 5 runs: from 1.8 min (at most 128 atoms, 1 face) to 16 min (at most 128 atoms, 13 faces) on 16 vCPUs (AMD EPYC), summing to 27 min.", "r²SCAN+rVV10 relaxation in a fixed cell, 6 runs (cell with vacuum): from 52 s (48 atoms, 2 k-points, 5 steps) to 5.7 min (96 atoms, 6 k-points, 10 steps) on 16 vCPUs (AMD EPYC), summing to 14 min.", "r²SCAN+rVV10 single point, 16 runs: from 18 s (48 atoms, 18 k-points) to 7.6 min (96 atoms, 21 k-points, cell with vacuum) on 16 vCPUs (AMD EPYC), summing to 28 min.", "r²SCAN+rVV10 single point with band energies, 5 runs: from 15 s (48 atoms, 8 k-points, bands at 1 k-point) to 5.9 min (96 atoms, 8 k-points, bands at 10 k-points, cell with vacuum) on 16 vCPUs, summing to 16 min.", "HSE06 single point with band energies (48 atoms, 4 k-points, bands at 2 k-points): 58 s on 32 vCPUs (Intel Xeon).", "HSE06 single point, 2 runs (48 atoms, cell with vacuum): 2.2 min (2 k-points) and 3.1 min (4 k-points) on 16 vCPUs.", "Together these used 25 vCPU-hours.", "These runs were for 4 cuts of its faces together."]}}